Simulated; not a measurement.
{"what": "The passage of one Sr atom through monolayer 1T-HfS₂ with one S vacancy in the upper face.", "series": ["Metals through monolayer 1T-HfS₂ with one S vacancy in the upper face (the metal changes)", "Sr through openings in monolayer 1T-HfS₂ (the opening changes)", "Sr through sheets with one chalcogen vacancy in the upper face (the sheet changes)"], "method": "Plane-wave PAW DFT in our DFT code, with a smooth cutoff about 330 eV, Gaussian smearing of 0.01 eV, a dipole correction and a search for lower electronic states at each minimum and top. Structures, and every value that names no other method, are from r²SCAN+rVV10 on Γ alone, at its own lattice constant. The values of HSE06+rVV10, rev-vdW-DF2, RPBE are single points at those structures, and not their own minima or saddles. HSE06's rVV10 has our DFT code's own fitted damping. RPBE has no dispersion. Each value under energies includes the change that r²SCAN+rVV10 gave on a Γ-centred 3×3 k-mesh. The periodic cell is neutral, with one guest, and the sheet free-standing, with no substrate, metal film or field. Energies are static, with no zero-point or thermal terms, and with collinear spin and no spin–orbit coupling.", "search": "The learned potential PET-MAD-S 1.6 proposed the structures: it dropped the atom on up to ten spots of each face (or of one, where they're alike) and put it at 16 random places in the sheet, all within 2.7 Å of the defect's middle, and relaxed 15 ways through, of which 1 had its minima relaxed in DFT. The minima and tops given here were then relaxed in r²SCAN+rVV10, with every atom free and the cell fixed, the tops by a climbing elastic band. The atom was also dropped into the widest channel in r²SCAN+rVV10 itself. The path is the lowest over all those hops, which may be joined through copies by symmetry. Hops that looked far lower than the highest weren't climbed. No path was tried on which the atom stays behind in place of one of the sheet's, so a lower route may exist.", "lab_check": "The barriers are unchecked, as we found no measured one for a metal's passage through a known opening. Against related measurements, mostly on supported sheets or bulk crystals, r²SCAN+rVV10 missed two of our marks. Taking a top under the free atom's energy plus 0.3 eV as passable, it gave 4 of 5 reported outcomes (3 of them inferred with DFT's help), but not the only one that was blocked, Au at bilayer silica. For K on graphene it gave a binding 46% (0.46 eV) stronger, and a height just over 7% lower, than those on graphite, against marks of 25% and 7%. It met our marks on 6 bond lengths in graphene's holes (1.2% off on average; 4 are EXAFS fits of N-doped carbon powders) and on adatoms' sites and magnetism (5 of 6 right, but not Co's site).", "known_errors": "The search can miss a lower path or minimum. A second one, with other random starts and twice the effort, moved 5 of 58 random cases' barriers by over 0.1 eV: one down by 0.4 eV (53%), and four up by 8 to 14%. Another learned potential led DFT to a barrier over 0.1 eV lower in 2 of 27 (by 4 to 5%), and to such a deeper minimum in 1 of 28 (by 7% of its binding). Cells about twice as large moved 10 barriers by 0.05 eV on average (1.5% of their mean, but 45% of the smallest), and their binding energies by up to 7%, though the cases that depend most on the k-mesh weren't among them. In 4 cases VASP, on the same structures, differed by up to 0.02 eV in the barrier (at most 8%) and up to 0.13 eV in the binding energy (29% of that one).", "definitions": "A minimum counts if the guest has pulled none of the sheet's atoms from its place and lies within 3.5 Å of the defect's axis, or else only where no other was found. A landing is the lowest such one that an atom dropped from that side relaxed into, which can lie within the sheet, or at which the proposed paths stopped at over 1.9 Å from the middle on that side, if the way from there has the same top. A barrier is the path's top over that landing, so it leaves out the energy to get away again afterwards. The binding energy is the free atom's and the empty sheet's, less that of the deepest minimum that counts, which needn't lie on the path. A height is over the sheet's middle plane, as that lies about the atom. The solid metal is fcc Sr.", "doubts": ["Some of these results are doubtful; see the notes after them."], "empty_sheet": {"cell": "Hf16S31", "unstrained_lattice_constant_A": 3.633, "faces_are_alike": false, "widest_straight_channel_radius_to_the_nuclei_A": 2.03, "cell_moment_muB": {"r²SCAN+rVV10": 0.0, "HSE06+rVV10": 0.0, "rev-vdW-DF2": 0.0, "RPBE": 0.0}, "highest_filled_and_lowest_empty_level_from_the_upper_vacuum_eV": {"r²SCAN+rVV10": [-5.13, -4.97], "HSE06+rVV10": [-5.17, -4.81]}, "about": "This is the lowest form that was found from starts near the plain cut. One whose atoms have hopped to other sites could be lower.", "largest_move_as_the_opening_relaxed_A": 0.41}, "free_atom_moment_muB": {"r²SCAN+rVV10": 0.0, "HSE06+rVV10": 0.0, "rev-vdW-DF2": 0.0, "RPBE": 0.0}, "outcome": "In r²SCAN+rVV10 the cell's moment is 2 μB at the upper landing and 0 at the top, so the barrier assumes that the spin changes freely on the way.", "energies": {"barrier_from_above_eV": {"r²SCAN+rVV10": 3.51, "HSE06+rVV10": 3.63, "rev-vdW-DF2": 3.11, "RPBE": 3.26}, "barrier_from_below_eV": {"r²SCAN+rVV10": 3.05, "HSE06+rVV10": 2.98, "rev-vdW-DF2": 2.82, "RPBE": 2.89}, "binding_energy_eV": {"r²SCAN+rVV10": 3.57, "HSE06+rVV10": 3.41, "rev-vdW-DF2": 3.12, "RPBE": 2.73}, "top_over_the_free_atom_eV": {"r²SCAN+rVV10": -0.06, "HSE06+rVV10": 0.22, "rev-vdW-DF2": -0.01, "RPBE": 0.53}, "deepest_minimum_over_the_solid_metal_eV": {"r²SCAN+rVV10": -1.6}, "top_over_the_solid_metal_eV": {"r²SCAN+rVV10": 1.91}, "deepest_minimum_over_an_adatom_on_the_perfect_sheet_eV": {"r²SCAN+rVV10": 0.1, "HSE06+rVV10": -0.09, "rev-vdW-DF2": 0.27, "RPBE": 0.17}, "top_over_an_adatom_on_the_perfect_sheet_eV": {"r²SCAN+rVV10": 3.61, "HSE06+rVV10": 3.54, "rev-vdW-DF2": 3.38, "RPBE": 3.43}}, "agreement": {"barrier_from_above": "The 4 functionals span 0.52 eV (15% of r²SCAN+rVV10's value), and agree on the sign.", "binding_energy": "The 4 functionals span 0.84 eV (24% of r²SCAN+rVV10's value), and agree on the sign.", "top_over_the_free_atom": "The 4 functionals span 0.59 eV, and differ in sign."}, "rates": {"about": "log₁₀ of the passages a second of an atom at the upper landing, by Arrhenius's law with an assumed, and not calculated, attempt frequency of 10¹³ per second. It leaves out getting away on the far side, and the atom's leaving by easier ways.", "at_100_C": {"r²SCAN+rVV10": -34.4, "HSE06+rVV10": -36.0, "rev-vdW-DF2": -29.0, "RPBE": -31.0, "spread_in_decades": 7.0}, "at_400_C": {"r²SCAN+rVV10": -13.3, "HSE06+rVV10": -14.2, "rev-vdW-DF2": -10.3, "RPBE": -11.4, "spread_in_decades": 3.9}}, "landing_from_above": {"height_A": 2.84, "nearest_neighbours_A": {"S": [2.91, 2.91], "Hf": [3.59, 3.59]}, "guest_hirshfeld_moment_muB": 0.01, "guest_bader_charge_e": 1.48, "largest_move_of_a_sheet_atom_A": 0.31, "cell_moment_muB": {"r²SCAN+rVV10": 2.0, "HSE06+rVV10": 2.0, "rev-vdW-DF2": 2.0, "RPBE": 2.0}, "about_the_moments": "On the finer k-mesh r²SCAN+rVV10 gives the cell 0.0 μB, so these moments, and the splitting of any levels, come partly from the coarser one.", "highest_filled_and_lowest_empty_level_from_the_upper_vacuum_eV": {"r²SCAN+rVV10": [-4.03, -3.93], "HSE06+rVV10": [-4.08, -3.81]}}, "landing_from_below": {"height_A": -3.18, "nearest_neighbours_A": {"S": [2.75, 2.75, 2.75]}, "guest_hirshfeld_moment_muB": 0.04, "guest_bader_charge_e": 1.57, "largest_move_of_a_sheet_atom_A": 0.11, "cell_moment_muB": {"r²SCAN+rVV10": 2.0, "HSE06+rVV10": 2.0, "rev-vdW-DF2": 2.0, "RPBE": 2.0}, "highest_filled_and_lowest_empty_level_from_the_upper_vacuum_eV": {"r²SCAN+rVV10": [-5.15, -5.01], "HSE06+rVV10": [-5.19, -4.85]}}, "top_of_the_path": {"height_A": 1.77, "nearest_neighbours_A": {"S": [2.85, 3.03, 3.1], "Hf": [3.35, 3.62, 3.82]}, "guest_hirshfeld_moment_muB": 0.01, "guest_bader_charge_e": 1.56, "sheet_bonds_opened": ["Hf–S from 2.51 to 4.36 Å", "Hf–S from 2.51 to 3.76 Å", "Hf–S from 2.57 to 3.98 Å"], "sheet_bonds_made": ["Hf–S from 4.25 to 2.45 Å"], "largest_move_of_a_sheet_atom_A": 2.3, "cell_moment_muB": {"r²SCAN+rVV10": 0.0, "HSE06+rVV10": 0.0, "rev-vdW-DF2": 0.0, "RPBE": 0.0}, "highest_filled_and_lowest_empty_level_from_the_upper_vacuum_eV": {"r²SCAN+rVV10": [-4.36, -4.18], "HSE06+rVV10": [-4.42, -4.05]}, "energy_of_bending_the_sheet_alone_eV": 4.2}, "path": {"about": "From above to below, in r²SCAN+rVV10, without the finer mesh. Energies count from the landing from above, and the images' include the smearing's entropy.", "steps": [{"minimum_eV": 0.0, "height_A": 2.84, "nearest_neighbours_A": {"S": [2.91, 2.91], "Hf": [3.59, 3.59]}}, {"hop": "climbed", "top_eV": 3.32, "images_height_A": [2.84, 2.2, 3.23, 2.32, 2.8, 3.21, 3.19, 1.77, 0.83], "images_eV": [0.0, 1.4, 0.4, 1.46, 0.04, 0.26, 0.66, 3.32, 2.7], "images_cell_moment_muB": [2.0, 0.0, 0.0, 0.0, 2.0, 0.0, 0.0, 0.0, 0.0], "its_dips_relaxed": [{"minimum_eV": 0.21, "height_A": 3.21, "nearest_neighbours_A": {"S": [2.74, 2.76, 2.79], "Hf": [3.76]}}, {"minimum_eV": 0.0, "height_A": 2.83, "nearest_neighbours_A": {"S": [2.91, 2.91], "Hf": [3.58, 3.59]}}]}, {"minimum_eV": 2.7, "height_A": 0.83, "nearest_neighbours_A": {"S": [2.91, 2.92, 3.01, 3.08, 3.08], "Hf": [3.23, 3.53, 3.53, 3.85, 3.85]}}, {"hop": "climbed", "top_eV": 3.31, "images_height_A": [0.83, -0.01, -1.08, -2.59, -3.07, -3.29, -3.38, -3.35, -3.18], "images_eV": [2.7, 3.06, 3.31, 2.47, 2.2, 1.43, 0.63, 0.73, 0.29], "images_cell_moment_muB": [0.0, 0.0, 0.0, 0.0, 0.0, 0.0, 2.0, 2.0, 2.0], "its_dips_relaxed": [{"minimum_eV": 0.53, "height_A": -3.37, "nearest_neighbours_A": {"S": [2.8, 2.8, 2.81], "Hf": [3.42]}}]}, {"minimum_eV": 0.29, "height_A": -3.18, "nearest_neighbours_A": {"S": [2.75, 2.75, 2.75]}}], "crosses_this_far_from_the_axis_A": 1.4}, "structures": {"about": "Cartesian positions in Å, from r²SCAN+rVV10, of the guest and of 24 of the sheet's atoms about its way.", "cell": [[14.533, 0.0, 0.0], [-7.267, 12.586, 0.0], [0.0, 0.0, 17.0]], "empty": ["Hf -2.09 1.21 -0.27", "S -1.76 -1.01 -1.39", "S -1.82 3.06 1.38", "S -3.79 2.19 -1.58", "Hf 1.86 -5.30 0.06", "Hf 0.00 -2.41 -0.27", "S 1.74 -3.10 1.38", "S 0.00 -4.37 -1.58", "Hf 2.09 1.21 -0.27", "S 3.56 0.04 1.38", "S 1.76 -1.01 -1.39", "Hf 0.00 4.20 0.01", "S 1.82 3.06 1.38", "S 0.00 2.03 -1.39", "Hf 3.64 -2.10 0.01", "S 3.63 -4.21 -1.41", "S 3.79 2.19 -1.58", "Hf -5.52 1.04 0.06", "S -3.56 0.04 1.38", "S -5.46 -1.04 -1.41", "Hf -1.86 -5.30 0.06", "Hf -3.64 -2.10 0.01", "S -1.74 -3.10 1.38", "S -3.63 -4.21 -1.41"], "landing_from_above": ["Sr -0.84 -0.49 2.58", "Hf -1.88 1.11 -0.46", "S -1.89 -1.09 -1.67", "S -1.74 2.93 1.33", "S -3.79 2.18 -1.51", "Hf 1.82 -5.26 0.10", "Hf 0.02 -2.18 -0.46", "S 1.67 -2.97 1.33", "S 0.00 -4.37 -1.51", "Hf 1.91 1.10 -0.27", "S 3.47 0.01 1.40", "S 1.88 -1.04 -1.61", "Hf 0.00 4.23 -0.02", "S 1.74 3.00 1.40", "S 0.04 2.15 -1.61", "Hf 3.66 -2.11 -0.03", "S 3.61 -4.23 -1.39", "S 3.74 2.16 -1.44", "Hf -5.49 1.07 0.07", "S -3.43 0.02 1.35", "S -5.49 -1.01 -1.42", "Hf -1.82 -5.29 0.07", "Hf -3.67 -2.12 -0.09", "S -1.70 -2.98 1.35", "S -3.62 -4.24 -1.42"], "landing_from_below": ["Sr 0.00 0.00 -3.23", "Hf -2.12 1.22 -0.16", "S -1.78 -1.03 -1.40", "S -1.80 3.08 1.40", "S -3.76 2.17 -1.56", "Hf 1.87 -5.32 0.05", "Hf 0.00 -2.45 -0.17", "S 1.77 -3.10 1.40", "S 0.00 -4.34 -1.57", "Hf 2.12 1.22 -0.17", "S 3.57 0.02 1.41", "S 1.78 -1.03 -1.40", "Hf 0.00 4.29 0.04", "S 1.80 3.08 1.40", "S 0.00 2.06 -1.40", "Hf 3.72 -2.15 0.04", "S 3.63 -4.20 -1.44", "S 3.76 2.17 -1.56", "Hf -5.54 1.04 0.05", "S -3.57 0.02 1.40", "S -5.45 -1.04 -1.44", "Hf -1.87 -5.32 0.05", "Hf -3.72 -2.15 0.04", "S -1.77 -3.10 1.40", "S -3.63 -4.20 -1.44"], "top_of_the_path": ["Sr -0.33 -0.43 1.79", "Hf -3.46 1.74 1.50", "S -1.79 -1.04 -1.42", "S -1.93 3.55 1.90", "S -3.45 1.99 -0.94", "Hf 1.90 -5.31 -0.17", "Hf 0.03 -2.49 -0.84", "S 1.68 -2.99 1.03", "S 0.02 -4.57 -1.91", "Hf 2.08 1.19 -0.37", "S 3.50 -0.02 1.25", "S 1.83 -0.95 -1.69", "Hf 0.02 4.14 0.27", "S 1.99 3.05 1.50", "S -0.26 1.71 -0.46", "Hf 3.72 -2.11 -0.28", "S 3.71 -4.25 -1.58", "S 3.75 2.28 -1.66", "Hf -5.71 1.13 -0.42", "S -3.16 -0.53 2.15", "S -5.34 -1.06 -1.48", "Hf -1.80 -5.39 -0.11", "Hf -3.47 -2.11 0.00", "S -1.47 -3.17 1.16", "S -3.64 -4.19 -1.40"]}, "notes_on_the_results": {"doubts": ["The highest band stopped early, with forces of up to 0.06 eV/Å, though its top had settled."]}, "run_times": ["relaxation with r²SCAN+rVV10 in our DFT code (3 atoms): 8 s on 8 vCPUs (AMD EPYC).", "starting structures, relaxed by the learned potential PET-MAD-S 1.6 (47 atoms): 39 s on 4 vCPUs (AMD EPYC).", "r²SCAN+rVV10 relaxations in our DFT code, with searches for lower electronic states, 27 runs (47 to 48 atoms): 51 to 554 s each on 16 vCPUs (AMD EPYC, AMD EPYC 9755, Intel Xeon).", "a search for resting places and paths, by the learned potential PET-MAD-S 1.6 (48 atoms): 534 s on 8 vCPUs (Intel Xeon).", "r²SCAN+rVV10 climbing elastic band in our DFT code, with a search for lower electronic states at its top, 2 runs (48 atoms): 410 to 11,161 s each on 16 vCPUs (AMD EPYC, Intel Xeon).", "single points in our DFT code, with searches for lower electronic states, by r²SCAN+rVV10, rev-vdW-DF2, RPBE, 5 runs (1 to 48 atoms): 48 to 1,842 s each on 16 vCPUs (AMD EPYC, Intel Xeon).", "HSE06+rVV10 single point in our DFT code, started from r²SCAN+rVV10's, with searches for lower electronic states, 3 runs (48 atoms): 37 to 54 s each on one H100.", "single points in our DFT code, with searches for lower electronic states, by r²SCAN+rVV10 (47 atoms): 338 s on 16 vCPUs (AMD EPYC 9755).", "HSE06+rVV10 single point in our DFT code, started from r²SCAN+rVV10's, with searches for lower electronic states, 2 runs (1 to 47 atoms): 14 to 26 s each on one H200.", "r²SCAN+rVV10 relaxation of the solid metal in our DFT code (1 atoms): 120 s on 8 vCPUs (AMD EPYC)."]}